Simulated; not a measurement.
{"material": "amorphous Sr₀.₇Dy₀.₃O₁.₁₅ on 4H-SiC", "family": "amorphous insulators on GaN and silicon carbide", "design": {"channel": "4H-SiC", "host": "Sr", "guest": "Dy", "share": 0.3, "nitrogen": 0}, "what": "one periodic stack of amorphous Sr₀.₇Dy₀.₃O₁.₁₅ and 4H-SiC(0001), with two interfaces", "formula": "Dy12Sr28C120H24O58Si120", "method": "Quenched from the melt with the learned potential PET-MAD, and partly relaxed in r²SCAN (our DFT code) with the channel's inner planes held. The barriers use this stack's line-up, HSE06 edges for the channel, and dielectric-dependent PBE0 edges for the vibrating glass. The channel is two mirrored halves, whose backs are capped with hydrogen and face each other across a gap.", "check_against_measurements": {"summary": "Barriers for holes were compared with 18 photoemission values from three groups, mostly of simple oxides on GaN. A change of insulator within one group's values was 0.63 eV off, against 1.03 eV for predicting no change, but among the metal oxides alone it was hardly better than predicting no change. Barriers for electrons failed the same check (1.6 eV off, no better than no change), and oxynitrides, the interface's own dipole and the other properties are unchecked.", "properties": {"barrier for holes": {"bar": "missed, with an error in a change of 0.63 eV, where 0.5 was allowed and predicting no change gives 1.03", "least_change_taken_as_resolved": "0.65 eV"}}, "failed": {"barrier for electrons": "an error in a change of 1.63 eV, against a bar of 0.50 and 1.60 for predicting no change"}}, "known_limit": "Against 12 measured cases on GaN and SiC, ten of this method's conduction edges were within about 0.8 eV, as often high as low. MgO's was about 3 eV too low, and that of an oxide of Al and Ti 1.5 eV too high. So a change in the barrier for electrons between insulators was no better than predicting none. Where our DFT code holds a lanthanide's 4f shell in the core, it uses pslibrary's PAW files with an added f projector. That projector was set by agreement with VASP, so a repeat in VASP isn't wholly independent.", "caveats": ["The learned potential treated Dy as Y. DFT has Dy with its 4f shell in the core, so the edges leave out any 4f levels.", "By our own rule, a cell is partly crystallised if its cations' strongest Bragg peak is over half a perfect crystal's. Glassy ones have 0.15 to 0.4 of it, and some lie between.", "The hybrid's gaps of these glasses can miss those of real films by about 2 eV either way. Silica's is 9.9 eV against a measured 8.9 (Afanas'ev and Stesmans, 2000), and MgO's barriers on GaN are 2.3 eV for holes and 0.1 for electrons, against a measured 1.2 and 2.8 (Supardan and colleagues, 2019)."], "quench_ps": 13.8, "partly_crystallised": false, "strongest_bragg_peak_of_the_cations": 0.267, "barriers_ev": {"electrons": -0.781, "holes": 2.1}, "r2scan_gap_at_one_k_point_ev": 1.436, "largest_force_left_ev_angstrom": 0.693, "structure_from_learned_potential": {"lattice_angstrom": [[9.228, 5.328, 0.0], [-9.228, 5.328, 0.0], [0.0, 0.0, 48.796]], "sites_fractional": [["Si", 0.0008, 0.5047, 0.5623], ["Si", 0.1672, 0.8329, 0.5615], ["Si", 0.9979, 0.9988, 0.5628], ["Si", 0.1638, 0.3319, 0.5623], ["Si", 0.3332, 0.6657, 0.5634], ["Si", 0.3325, 0.1684, 0.563], ["Si", 0.4959, 0.4992, 0.5631], ["Si", 0.6687, 0.8356, 0.5636], ["Si", 0.4976, 0.0004, 0.5617], ["Si", 0.665, 0.3311, 0.5618], ["Si", 0.831, 0.6645, 0.5536], ["Si", 0.8307, 0.1667, 0.5628], ["C", 0.1677, 0.6675, 0.5488], ["C", 0.3317, 0.0009, 0.5488], ["C", 0.1647, 0.1647, 0.5493], ["C", 0.3316, 0.4993, 0.549], ["C", 0.5008, 0.8332, 0.5497], ["C", 0.4995, 0.3344, 0.5493], ["C", 0.6642, 0.6671, 0.5492], ["C", 0.8329, 0.0007, 0.5494], ["C", 0.665, 0.1658, 0.5487], ["C", 0.8317, 0.4978, 0.5479], ["C", 0.9994, 0.8327, 0.5484], ["C", 0.9972, 0.3347, 0.5495], ["Si", 0.1676, 0.6666, 0.5103], ["Si", 0.3334, 0.0004, 0.5103], ["Si", 0.1663, 0.1666, 0.5106], ["Si", 0.3326, 0.4996, 0.5106], ["Si", 0.5002, 0.8335, 0.5108], ["Si", 0.4991, 0.333, 0.5106], ["Si", 0.6651, 0.6668, 0.5096], ["Si", 0.8331, 0.0007, 0.5106], ["Si", 0.6662, 0.1661, 0.5102], ["Si", 0.8331, 0.4987, 0.5091], ["Si", 0.0008, 0.8342, 0.5093], ["Si", 0.9997, 0.3335, 0.5106], ["C", 0.1667, 0.5, 0.4972], ["C", 0.3333, 0.8333, 0.4972], ["C", 0.1667, 1.0, 0.4972], ["C", 0.3333, 0.3333, 0.4972], ["C", 0.5, 0.6667, 0.4972], ["C", 0.5, 0.1667, 0.4972], ["C", 0.6667, 0.5, 0.4972], ["C", 0.8333, 0.8333, 0.4972], ["C", 0.6667, 1.0, 0.4972], ["C", 0.8333, 0.3333, 0.4972], ["C", 0.0, 0.6667, 0.4972], ["C", 0.0, 0.1667, 0.4972], ["Si", 0.1667, 0.5, 0.4584], ["Si", 0.3333, 0.8333, 0.4584], ["Si", 0.1667, 1.0, 0.4584], ["Si", 0.3333, 0.3333, 0.4584], ["Si", 0.5, 0.6667, 0.4584], ["Si", 0.5, 0.1667, 0.4584], ["Si", 0.6667, 0.5, 0.4584], ["Si", 0.8333, 0.8333, 0.4584], ["Si", 0.6667, 1.0, 0.4584], ["Si", 0.8333, 0.3333, 0.4584], ["Si", 0.0, 0.6667, 0.4584], ["Si", 0.0, 0.1667, 0.4584], ["C", 0.1667, 0.6667, 0.4455], ["C", 0.3333, 0.0, 0.4455], ["C", 0.1667, 0.1667, 0.4455], ["C", 0.3333, 0.5, 0.4455], ["C", 0.5, 0.8333, 0.4455], ["C", 0.5, 0.3333, 0.4455], ["C", 0.6667, 0.6667, 0.4455], ["C", 0.8333, 0.0, 0.4455], ["C", 0.6667, 0.1667, 0.4455], ["C", 0.8333, 0.5, 0.4455], ["C", 0.0, 0.8333, 0.4455], ["C", 0.0, 0.3333, 0.4455], ["Si", 0.1667, 0.6667, 0.4068], ["Si", 0.3333, 0.0, 0.4068], ["Si", 0.1667, 0.1667, 0.4068], ["Si", 0.3333, 0.5, 0.4068], ["Si", 0.5, 0.8333, 0.4068], ["Si", 0.5, 0.3333, 0.4068], ["Si", 0.6667, 0.6667, 0.4068], ["Si", 0.8333, 0.0, 0.4068], ["Si", 0.6667, 0.1667, 0.4068], ["Si", 0.8333, 0.5, 0.4068], ["Si", 0.0, 0.8333, 0.4068], ["Si", 0.0, 0.3333, 0.4068], ["C", 1.0, 0.5, 0.394], ["C", 0.1667, 0.8333, 0.394], ["C", 0.0, 0.0, 0.394], ["C", 0.1667, 0.3333, 0.394], ["C", 0.3333, 0.6667, 0.394], ["C", 0.3333, 0.1667, 0.394], ["C", 0.5, 0.5, 0.394], ["C", 0.6667, 0.8333, 0.394], ["C", 0.5, 1.0, 0.394], ["C", 0.6667, 0.3333, 0.394], ["C", 0.8333, 0.6667, 0.394], ["C", 0.8333, 0.1667, 0.394], ["Si", 1.0, 0.5, 0.3552], ["Si", 0.1667, 0.8333, 0.3552], ["Si", 0.0, 0.0, 0.3552], ["Si", 0.1667, 0.3333, 0.3552], ["Si", 0.3333, 0.6667, 0.3552], ["Si", 0.3333, 0.1667, 0.3552], ["Si", 0.5, 0.5, 0.3552], ["Si", 0.6667, 0.8333, 0.3552], ["Si", 0.5, 1.0, 0.3552], ["Si", 0.6667, 0.3333, 0.3552], ["Si", 0.8333, 0.6667, 0.3552], ["Si", 0.8333, 0.1667, 0.3552], ["C", 0.1667, 0.6667, 0.3423], ["C", 0.3333, 0.0, 0.3423], ["C", 0.1667, 0.1667, 0.3423], ["C", 0.3333, 0.5, 0.3423], ["C", 0.5, 0.8333, 0.3423], ["C", 0.5, 0.3333, 0.3423], ["C", 0.6667, 0.6667, 0.3423], ["C", 0.8333, 0.0, 0.3423], ["C", 0.6667, 0.1667, 0.3423], ["C", 0.8333, 0.5, 0.3423], ["C", 0.0, 0.8333, 0.3423], ["C", 0.0, 0.3333, 0.3423], ["H", 0.1667, 0.6667, 0.3204], ["H", 0.3333, 0.0, 0.3204], ["H", 0.1667, 0.1667, 0.3204], ["H", 0.3333, 0.5, 0.3204], ["H", 0.5, 0.8333, 0.3204], ["H", 0.5, 0.3333, 0.3204], ["H", 0.6667, 0.6667, 0.3204], ["H", 0.8333, 0.0, 0.3204], ["H", 0.6667, 0.1667, 0.3204], ["H", 0.8333, 0.5, 0.3204], ["H", 0.0, 0.8333, 0.3204], ["H", 0.0, 0.3333, 0.3204], ["Si", 0.0028, 0.5031, 0.9997], ["Si", 0.1682, 0.83, 0.9983], ["Si", 0.0019, 0.9948, 0.9973], ["Si", 0.1648, 0.3313, 0.9974], ["Si", 0.3436, 0.6698, 0.9976], ["Si", 0.332, 0.1595, 0.9989], ["Si", 0.4988, 0.4982, 0.9989], ["Si", 0.6727, 0.8461, 0.0002], ["Si", 0.5033, 0.0012, 0.9998], ["Si", 0.664, 0.331, 0.0099], ["Si", 0.8287, 0.6657, 0.9991], ["Si", 0.8349, 0.178, 0.9993], ["C", 0.1721, 0.667, 0.0119], ["C", 0.333, 0.9967, 0.0127], ["C", 0.1667, 0.1647, 0.0112], ["C", 0.3334, 0.4977, 0.0115], ["C", 0.5032, 0.8356, 0.0131], ["C", 0.4967, 0.3319, 0.013], ["C", 0.6649, 0.6691, 0.0119], ["C", 0.8405, 0.009, 0.012], ["C", 0.6672, 0.1666, 0.0148], ["C", 0.8323, 0.5009, 0.013], ["C", 0.9987, 0.8283, 0.0119], ["C", 0.0034, 0.3375, 0.0127], ["Si", 0.1687, 0.667, 0.0508], ["Si", 0.3323, 0.9985, 0.0512], ["Si", 0.1658, 0.1658, 0.0505], ["Si", 0.3329, 0.4998, 0.0507], ["Si", 0.4998, 0.8331, 0.0514], ["Si", 0.4979, 0.333, 0.0524], ["Si", 0.6662, 0.6678, 0.0511], ["Si", 0.8355, 0.0022, 0.0509], ["Si", 0.6668, 0.1654, 0.053], ["Si", 0.8345, 0.5015, 0.0525], ["Si", 0.9999, 0.8329, 0.0509], ["Si", 0.0017, 0.334, 0.0512], ["C", 0.1667, 0.5, 0.0644], ["C", 0.3333, 0.8333, 0.0644], ["C", 0.1667, 1.0, 0.0644], ["C", 0.3333, 0.3333, 0.0644], ["C", 0.5, 0.6667, 0.0644], ["C", 0.5, 0.1667, 0.0644], ["C", 0.6667, 0.5, 0.0644], ["C", 0.8333, 0.8333, 0.0644], ["C", 0.6667, 1.0, 0.0644], ["C", 0.8333, 0.3333, 0.0644], ["C", 0.0, 0.6667, 0.0644], ["C", 0.0, 0.1667, 0.0644], ["Si", 0.1667, 0.5, 0.1032], ["Si", 0.3333, 0.8333, 0.1032], ["Si", 0.1667, 1.0, 0.1032], ["Si", 0.3333, 0.3333, 0.1032], ["Si", 0.5, 0.6667, 0.1032], ["Si", 0.5, 0.1667, 0.1032], ["Si", 0.6667, 0.5, 0.1032], ["Si", 0.8333, 0.8333, 0.1032], ["Si", 0.6667, 1.0, 0.1032], ["Si", 0.8333, 0.3333, 0.1032], ["Si", 0.0, 0.6667, 0.1032], ["Si", 0.0, 0.1667, 0.1032], ["C", 0.1667, 0.6667, 0.1161], ["C", 0.3333, 0.0, 0.1161], ["C", 0.1667, 0.1667, 0.1161], ["C", 0.3333, 0.5, 0.1161], ["C", 0.5, 0.8333, 0.1161], ["C", 0.5, 0.3333, 0.1161], ["C", 0.6667, 0.6667, 0.1161], ["C", 0.8333, 0.0, 0.1161], ["C", 0.6667, 0.1667, 0.1161], ["C", 0.8333, 0.5, 0.1161], ["C", 0.0, 0.8333, 0.1161], ["C", 0.0, 0.3333, 0.1161], ["Si", 0.1667, 0.6667, 0.1548], ["Si", 0.3333, 0.0, 0.1548], ["Si", 0.1667, 0.1667, 0.1548], ["Si", 0.3333, 0.5, 0.1548], ["Si", 0.5, 0.8333, 0.1548], ["Si", 0.5, 0.3333, 0.1548], ["Si", 0.6667, 0.6667, 0.1548], ["Si", 0.8333, 0.0, 0.1548], ["Si", 0.6667, 0.1667, 0.1548], ["Si", 0.8333, 0.5, 0.1548], ["Si", 0.0, 0.8333, 0.1548], ["Si", 0.0, 0.3333, 0.1548], ["C", 1.0, 0.5, 0.1676], ["C", 0.1667, 0.8333, 0.1676], ["C", 0.0, 0.0, 0.1676], ["C", 0.1667, 0.3333, 0.1676], ["C", 0.3333, 0.6667, 0.1676], ["C", 0.3333, 0.1667, 0.1676], ["C", 0.5, 0.5, 0.1676], ["C", 0.6667, 0.8333, 0.1676], ["C", 0.5, 1.0, 0.1676], ["C", 0.6667, 0.3333, 0.1676], ["C", 0.8333, 0.6667, 0.1676], ["C", 0.8333, 0.1667, 0.1676], ["Si", 1.0, 0.5, 0.2064], ["Si", 0.1667, 0.8333, 0.2064], ["Si", 0.0, 0.0, 0.2064], ["Si", 0.1667, 0.3333, 0.2064], ["Si", 0.3333, 0.6667, 0.2064], ["Si", 0.3333, 0.1667, 0.2064], ["Si", 0.5, 0.5, 0.2064], ["Si", 0.6667, 0.8333, 0.2064], ["Si", 0.5, 1.0, 0.2064], ["Si", 0.6667, 0.3333, 0.2064], ["Si", 0.8333, 0.6667, 0.2064], ["Si", 0.8333, 0.1667, 0.2064], ["C", 0.1667, 0.6667, 0.2193], ["C", 0.3333, 0.0, 0.2193], ["C", 0.1667, 0.1667, 0.2193], ["C", 0.3333, 0.5, 0.2193], ["C", 0.5, 0.8333, 0.2193], ["C", 0.5, 0.3333, 0.2193], ["C", 0.6667, 0.6667, 0.2193], ["C", 0.8333, 0.0, 0.2193], ["C", 0.6667, 0.1667, 0.2193], ["C", 0.8333, 0.5, 0.2193], ["C", 0.0, 0.8333, 0.2193], ["C", 0.0, 0.3333, 0.2193], ["H", 0.1667, 0.6667, 0.2412], ["H", 0.3333, 0.0, 0.2412], ["H", 0.1667, 0.1667, 0.2412], ["H", 0.3333, 0.5, 0.2412], ["H", 0.5, 0.8333, 0.2412], ["H", 0.5, 0.3333, 0.2412], ["H", 0.6667, 0.6667, 0.2412], ["H", 0.8333, 0.0, 0.2412], ["H", 0.6667, 0.1667, 0.2412], ["H", 0.8333, 0.5, 0.2412], ["H", 0.0, 0.8333, 0.2412], ["H", 0.0, 0.3333, 0.2412], ["O", 0.1861, 0.5161, 0.7181], ["Sr", 0.9206, 0.7564, 0.6204], ["Sr", 0.2977, 0.3589, 0.7333], ["Dy", 0.9611, 0.8539, 0.743], ["O", 0.1303, 0.8191, 0.7218], ["O", 0.4572, 0.9614, 0.7266], ["Dy", 0.9928, 0.7768, 0.9342], ["O", 0.4461, 0.1671, 0.6561], ["O", 0.6759, 0.8348, 0.5969], ["O", 0.6906, 0.8674, 0.9669], ["Sr", 0.7376, 0.2901, 0.8804], ["O", 0.7944, 0.7799, 0.9096], ["O", 0.6823, 0.3379, 0.5947], ["O", 0.5307, 0.0201, 0.968], ["Sr", 0.1625, 0.5338, 0.937], ["Sr", 0.9199, 0.1102, 0.938], ["Sr", 0.3309, 0.2998, 0.9331], ["Sr", 0.2879, 0.7588, 0.6977], ["O", 0.9484, 0.1933, 0.8253], ["O", 0.7757, 0.1407, 0.6515], ["O", 0.5034, 0.8147, 0.7987], ["Dy", 0.8507, 0.3584, 0.6263], ["Sr", 0.3162, 0.1034, 0.8739], ["O", 0.0903, 0.8605, 0.7781], ["Sr", 0.5421, 0.3695, 0.6266], ["O", 0.0401, 0.5222, 0.7926], ["Sr", 0.0105, 0.5541, 0.7439], ["O", 0.9898, 0.5209, 0.5951], ["O", 0.3299, 0.6629, 0.5964], ["Sr", 0.7075, 0.4742, 0.696], ["Dy", 0.325, 0.0069, 0.6249], ["O", 0.7213, 0.4413, 0.7911], ["O", 0.9849, 0.5114, 0.9672], ["Dy", 0.6414, 0.6925, 0.9439], ["O", 0.7912, 0.618, 0.7379], ["Dy", 0.4947, 0.329, 0.815], ["O", 0.1536, 0.1627, 0.8978], ["O", 0.8218, 0.1634, 0.5964], ["Dy", 0.8511, 0.3295, 0.811], ["O", 0.8694, 0.1698, 0.8915], ["Dy", 0.0275, 0.7067, 0.8131], ["O", 0.0004, 0.9735, 0.9641], ["Sr", 0.3559, 0.5739, 0.8087], ["Sr", 0.1127, 0.3156, 0.8662], ["O", 0.4408, 0.4776, 0.7723], ["O", 0.2113, 0.814, 0.839], ["Dy", 0.6704, 0.6093, 0.778], ["O", 0.0632, 0.4463, 0.6462], ["Sr", 0.6348, 0.2703, 0.7533], ["Sr", 0.9292, 0.9852, 0.8785], ["O", 0.4301, 0.8735, 0.6516], ["O", 0.582, 0.5695, 0.8239], ["Dy", 0.2987, 0.0231, 0.7453], ["Sr", 0.5875, 0.1138, 0.6861], ["O", 0.5804, 0.2184, 0.8403], ["O", 0.164, 0.8633, 0.9023], ["Sr", 0.114, 0.0817, 0.804], ["O", 0.5058, 0.4877, 0.9652], ["O", 0.9172, 0.8449, 0.8355], ["O", 0.3655, 0.6725, 0.9646], ["Sr", 0.7506, 0.3807, 0.9463], ["O", 0.1563, 0.3277, 0.9636], ["O", 0.801, 0.3336, 0.7132], ["Sr", 0.0075, 0.1513, 0.6277], ["O", 0.4988, 0.5094, 0.5959], ["O", 0.1833, 0.2639, 0.665], ["O", 0.9164, 0.5639, 0.9101], ["O", 0.8259, 0.2092, 0.9673], ["O", 0.2009, 0.5475, 0.8871], ["O", 0.7065, 0.1377, 0.7849], ["Sr", 0.1769, 0.681, 0.6287], ["O", 0.4403, 0.2347, 0.7197], ["Sr", 0.3745, 0.9948, 0.9358], ["O", 0.1582, 0.8341, 0.5946], ["Sr", 0.4416, 0.9861, 0.8149], ["O", 0.9083, 0.5268, 0.8466], ["Sr", 0.3024, 0.4722, 0.6286], ["O", 0.2845, 0.2463, 0.836], ["O", 0.3408, 0.1731, 0.5963], ["O", 0.1666, 0.825, 0.9648], ["Dy", 0.0987, 0.6658, 0.8769], ["Sr", 0.2291, 0.0928, 0.6841], ["O", 0.1562, 0.324, 0.5951], ["Sr", 0.6123, 0.9237, 0.7567], ["O", 0.9902, 0.9788, 0.5956], ["Sr", 0.7579, 0.943, 0.8145], ["O", 0.8079, 0.6493, 0.9651], ["O", 0.7908, 0.8524, 0.7705], ["O", 0.1277, 0.0889, 0.7361], ["O", 0.3901, 0.1399, 0.7844], ["O", 0.3462, 0.1597, 0.9662], ["Dy", 0.6224, 0.963, 0.6237], ["O", 0.4923, 0.0029, 0.5953], ["Sr", 0.7515, 0.6263, 0.8613], ["Sr", 0.0119, 0.3257, 0.6884], ["O", 0.7817, 0.503, 0.6476], ["O", 0.5205, 0.2375, 0.9088], ["O", 0.1284, 0.8839, 0.6496]]}, "structure_after_r2scan": {"lattice_angstrom": [[9.228, 5.328, 0.0], [-9.228, 5.328, 0.0], [0.0, 0.0, 48.796]], "sites_fractional": [["Si", 0.0009, 0.5046, 0.562], ["Si", 0.1664, 0.8317, 0.5611], ["Si", 0.998, 0.0005, 0.5625], ["Si", 0.1643, 0.3328, 0.5624], ["Si", 0.3324, 0.6662, 0.563], ["Si", 0.3322, 0.1689, 0.5628], ["Si", 0.497, 0.499, 0.5632], ["Si", 0.6685, 0.8361, 0.5637], ["Si", 0.4977, 0.0005, 0.5617], ["Si", 0.6648, 0.3311, 0.562], ["Si", 0.8303, 0.6643, 0.5524], ["Si", 0.8311, 0.1669, 0.5629], ["C", 0.1671, 0.6671, 0.5485], ["C", 0.3314, 0.001, 0.549], ["C", 0.1651, 0.1659, 0.5492], ["C", 0.3324, 0.4998, 0.5493], ["C", 0.5006, 0.8336, 0.5499], ["C", 0.4997, 0.3343, 0.5494], ["C", 0.6639, 0.6674, 0.5494], ["C", 0.8326, 0.001, 0.5494], ["C", 0.6651, 0.1659, 0.5489], ["C", 0.8315, 0.4978, 0.548], ["C", 0.9988, 0.833, 0.5484], ["C", 0.9976, 0.3348, 0.5496], ["Si", 0.1675, 0.6664, 0.5102], ["Si", 0.3335, 0.0003, 0.5103], ["Si", 0.1664, 0.1669, 0.5106], ["Si", 0.3327, 0.4994, 0.5107], ["Si", 0.5004, 0.8337, 0.5108], ["Si", 0.499, 0.3328, 0.5106], ["Si", 0.665, 0.6668, 0.5095], ["Si", 0.833, 0.0009, 0.5107], ["Si", 0.6661, 0.166, 0.5104], ["Si", 0.833, 0.4985, 0.509], ["Si", 0.0006, 0.8341, 0.5091], ["Si", 0.9999, 0.3335, 0.5107], ["C", 0.1667, 0.5, 0.4972], ["C", 0.3333, 0.8333, 0.4972], ["C", 0.1667, 1.0, 0.4972], ["C", 0.3333, 0.3333, 0.4972], ["C", 0.5, 0.6667, 0.4972], ["C", 0.5, 0.1667, 0.4972], ["C", 0.6667, 0.5, 0.4972], ["C", 0.8333, 0.8333, 0.4972], ["C", 0.6667, 1.0, 0.4972], ["C", 0.8333, 0.3333, 0.4972], ["C", 0.0, 0.6667, 0.4972], ["C", 0.0, 0.1667, 0.4972], ["Si", 0.1667, 0.5, 0.4584], ["Si", 0.3333, 0.8333, 0.4584], ["Si", 0.1667, 1.0, 0.4584], ["Si", 0.3333, 0.3333, 0.4584], ["Si", 0.5, 0.6667, 0.4584], ["Si", 0.5, 0.1667, 0.4584], ["Si", 0.6667, 0.5, 0.4584], ["Si", 0.8333, 0.8333, 0.4584], ["Si", 0.6667, 1.0, 0.4584], ["Si", 0.8333, 0.3333, 0.4584], ["Si", 0.0, 0.6667, 0.4584], ["Si", 0.0, 0.1667, 0.4584], ["C", 0.1667, 0.6667, 0.4455], ["C", 0.3333, 0.0, 0.4455], ["C", 0.1667, 0.1667, 0.4455], ["C", 0.3333, 0.5, 0.4455], ["C", 0.5, 0.8333, 0.4455], ["C", 0.5, 0.3333, 0.4455], ["C", 0.6667, 0.6667, 0.4455], ["C", 0.8333, 0.0, 0.4455], ["C", 0.6667, 0.1667, 0.4455], ["C", 0.8333, 0.5, 0.4455], ["C", 0.0, 0.8333, 0.4455], ["C", 0.0, 0.3333, 0.4455], ["Si", 0.1667, 0.6667, 0.4068], ["Si", 0.3333, 0.0, 0.4068], ["Si", 0.1667, 0.1667, 0.4068], ["Si", 0.3333, 0.5, 0.4068], ["Si", 0.5, 0.8333, 0.4068], ["Si", 0.5, 0.3333, 0.4068], ["Si", 0.6667, 0.6667, 0.4068], ["Si", 0.8333, 0.0, 0.4068], ["Si", 0.6667, 0.1667, 0.4068], ["Si", 0.8333, 0.5, 0.4068], ["Si", 0.0, 0.8333, 0.4068], ["Si", 0.0, 0.3333, 0.4068], ["C", 1.0, 0.5, 0.394], ["C", 0.1667, 0.8333, 0.394], ["C", 0.0, 0.0, 0.394], ["C", 0.1667, 0.3333, 0.394], ["C", 0.3333, 0.6667, 0.394], ["C", 0.3333, 0.1667, 0.394], ["C", 0.5, 0.5, 0.394], ["C", 0.6667, 0.8333, 0.394], ["C", 0.5, 1.0, 0.394], ["C", 0.6667, 0.3333, 0.394], ["C", 0.8333, 0.6667, 0.394], ["C", 0.8333, 0.1667, 0.394], ["Si", 1.0, 0.5, 0.3552], ["Si", 0.1667, 0.8333, 0.3552], ["Si", 0.0, 0.0, 0.3552], ["Si", 0.1667, 0.3333, 0.3552], ["Si", 0.3333, 0.6667, 0.3552], ["Si", 0.3333, 0.1667, 0.3552], ["Si", 0.5, 0.5, 0.3552], ["Si", 0.6667, 0.8333, 0.3552], ["Si", 0.5, 1.0, 0.3552], ["Si", 0.6667, 0.3333, 0.3552], ["Si", 0.8333, 0.6667, 0.3552], ["Si", 0.8333, 0.1667, 0.3552], ["C", 0.1667, 0.6667, 0.3423], ["C", 0.3333, 0.0, 0.3423], ["C", 0.1667, 0.1667, 0.3423], ["C", 0.3333, 0.5, 0.3423], ["C", 0.5, 0.8333, 0.3423], ["C", 0.5, 0.3333, 0.3423], ["C", 0.6667, 0.6667, 0.3423], ["C", 0.8333, 0.0, 0.3423], ["C", 0.6667, 0.1667, 0.3423], ["C", 0.8333, 0.5, 0.3423], ["C", 0.0, 0.8333, 0.3423], ["C", 0.0, 0.3333, 0.3423], ["H", 0.1667, 0.6667, 0.3204], ["H", 0.3333, 0.0, 0.3204], ["H", 0.1667, 0.1667, 0.3204], ["H", 0.3333, 0.5, 0.3204], ["H", 0.5, 0.8333, 0.3204], ["H", 0.5, 0.3333, 0.3204], ["H", 0.6667, 0.6667, 0.3204], ["H", 0.8333, 0.0, 0.3204], ["H", 0.6667, 0.1667, 0.3204], ["H", 0.8333, 0.5, 0.3204], ["H", 0.0, 0.8333, 0.3204], ["H", 0.0, 0.3333, 0.3204], ["Si", 0.9982, 0.5036, 0.999], ["Si", 0.1641, 0.8297, 0.9986], ["Si", 0.0026, 0.9997, 0.9973], ["Si", 0.1643, 0.3319, 0.9985], ["Si", 0.3363, 0.6683, 0.9974], ["Si", 0.3341, 0.1609, 0.9992], ["Si", 0.4963, 0.4973, 0.9993], ["Si", 0.6688, 0.8417, 0.9995], ["Si", 0.503, 0.0028, 0.9992], ["Si", 0.6652, 0.3343, 0.0111], ["Si", 0.8276, 0.667, 0.0001], ["Si", 0.8368, 0.1758, 0.9994], ["C", 0.1675, 0.6661, 0.0119], ["C", 0.3323, 0.9963, 0.0125], ["C", 0.1683, 0.1662, 0.0116], ["C", 0.3323, 0.4991, 0.0117], ["C", 0.5008, 0.8354, 0.0122], ["C", 0.4969, 0.3325, 0.0134], ["C", 0.6627, 0.6682, 0.0121], ["C", 0.837, 0.006, 0.0117], ["C", 0.6679, 0.1685, 0.0142], ["C", 0.8323, 0.503, 0.0136], ["C", 0.9975, 0.8313, 0.012], ["C", 0.0017, 0.3384, 0.0125], ["Si", 0.1676, 0.6663, 0.0507], ["Si", 0.332, 0.998, 0.051], ["Si", 0.1663, 0.1658, 0.0506], ["Si", 0.3329, 0.5003, 0.0507], ["Si", 0.4992, 0.833, 0.0509], ["Si", 0.4977, 0.333, 0.0527], ["Si", 0.6655, 0.6677, 0.0512], ["Si", 0.8348, 0.0015, 0.0507], ["Si", 0.6669, 0.1655, 0.0529], ["Si", 0.8349, 0.5018, 0.0528], ["Si", 0.9996, 0.8336, 0.0508], ["Si", 0.0014, 0.3345, 0.0511], ["C", 0.1667, 0.5, 0.0644], ["C", 0.3333, 0.8333, 0.0644], ["C", 0.1667, 1.0, 0.0644], ["C", 0.3333, 0.3333, 0.0644], ["C", 0.5, 0.6667, 0.0644], ["C", 0.5, 0.1667, 0.0644], ["C", 0.6667, 0.5, 0.0644], ["C", 0.8333, 0.8333, 0.0644], ["C", 0.6667, 1.0, 0.0644], ["C", 0.8333, 0.3333, 0.0644], ["C", 0.0, 0.6667, 0.0644], ["C", 0.0, 0.1667, 0.0644], ["Si", 0.1667, 0.5, 0.1032], ["Si", 0.3333, 0.8333, 0.1032], ["Si", 0.1667, 1.0, 0.1032], ["Si", 0.3333, 0.3333, 0.1032], ["Si", 0.5, 0.6667, 0.1032], ["Si", 0.5, 0.1667, 0.1032], ["Si", 0.6667, 0.5, 0.1032], ["Si", 0.8333, 0.8333, 0.1032], ["Si", 0.6667, 1.0, 0.1032], ["Si", 0.8333, 0.3333, 0.1032], ["Si", 0.0, 0.6667, 0.1032], ["Si", 0.0, 0.1667, 0.1032], ["C", 0.1667, 0.6667, 0.1161], ["C", 0.3333, 0.0, 0.1161], ["C", 0.1667, 0.1667, 0.1161], ["C", 0.3333, 0.5, 0.1161], ["C", 0.5, 0.8333, 0.1161], ["C", 0.5, 0.3333, 0.1161], ["C", 0.6667, 0.6667, 0.1161], ["C", 0.8333, 0.0, 0.1161], ["C", 0.6667, 0.1667, 0.1161], ["C", 0.8333, 0.5, 0.1161], ["C", 0.0, 0.8333, 0.1161], ["C", 0.0, 0.3333, 0.1161], ["Si", 0.1667, 0.6667, 0.1548], ["Si", 0.3333, 0.0, 0.1548], ["Si", 0.1667, 0.1667, 0.1548], ["Si", 0.3333, 0.5, 0.1548], ["Si", 0.5, 0.8333, 0.1548], ["Si", 0.5, 0.3333, 0.1548], ["Si", 0.6667, 0.6667, 0.1548], ["Si", 0.8333, 0.0, 0.1548], ["Si", 0.6667, 0.1667, 0.1548], ["Si", 0.8333, 0.5, 0.1548], ["Si", 0.0, 0.8333, 0.1548], ["Si", 0.0, 0.3333, 0.1548], ["C", 1.0, 0.5, 0.1676], ["C", 0.1667, 0.8333, 0.1676], ["C", 0.0, 0.0, 0.1676], ["C", 0.1667, 0.3333, 0.1676], ["C", 0.3333, 0.6667, 0.1676], ["C", 0.3333, 0.1667, 0.1676], ["C", 0.5, 0.5, 0.1676], ["C", 0.6667, 0.8333, 0.1676], ["C", 0.5, 1.0, 0.1676], ["C", 0.6667, 0.3333, 0.1676], ["C", 0.8333, 0.6667, 0.1676], ["C", 0.8333, 0.1667, 0.1676], ["Si", 1.0, 0.5, 0.2064], ["Si", 0.1667, 0.8333, 0.2064], ["Si", 0.0, 0.0, 0.2064], ["Si", 0.1667, 0.3333, 0.2064], ["Si", 0.3333, 0.6667, 0.2064], ["Si", 0.3333, 0.1667, 0.2064], ["Si", 0.5, 0.5, 0.2064], ["Si", 0.6667, 0.8333, 0.2064], ["Si", 0.5, 1.0, 0.2064], ["Si", 0.6667, 0.3333, 0.2064], ["Si", 0.8333, 0.6667, 0.2064], ["Si", 0.8333, 0.1667, 0.2064], ["C", 0.1667, 0.6667, 0.2193], ["C", 0.3333, 0.0, 0.2193], ["C", 0.1667, 0.1667, 0.2193], ["C", 0.3333, 0.5, 0.2193], ["C", 0.5, 0.8333, 0.2193], ["C", 0.5, 0.3333, 0.2193], ["C", 0.6667, 0.6667, 0.2193], ["C", 0.8333, 0.0, 0.2193], ["C", 0.6667, 0.1667, 0.2193], ["C", 0.8333, 0.5, 0.2193], ["C", 0.0, 0.8333, 0.2193], ["C", 0.0, 0.3333, 0.2193], ["H", 0.1667, 0.6667, 0.2412], ["H", 0.3333, 0.0, 0.2412], ["H", 0.1667, 0.1667, 0.2412], ["H", 0.3333, 0.5, 0.2412], ["H", 0.5, 0.8333, 0.2412], ["H", 0.5, 0.3333, 0.2412], ["H", 0.6667, 0.6667, 0.2412], ["H", 0.8333, 0.0, 0.2412], ["H", 0.6667, 0.1667, 0.2412], ["H", 0.8333, 0.5, 0.2412], ["H", 0.0, 0.8333, 0.2412], ["H", 0.0, 0.3333, 0.2412], ["O", 0.2389, 0.5436, 0.7176], ["Sr", 0.9196, 0.7582, 0.6171], ["Sr", 0.3535, 0.3898, 0.733], ["Dy", 0.0166, 0.884, 0.7464], ["O", 0.1813, 0.8556, 0.7209], ["O", 0.5159, 0.9929, 0.7275], ["Dy", 0.9778, 0.6974, 0.9349], ["O", 0.4487, 0.1488, 0.6555], ["O", 0.6756, 0.8351, 0.5973], ["O", 0.6805, 0.8512, 0.9657], ["Sr", 0.7804, 0.2774, 0.8808], ["O", 0.8025, 0.7307, 0.9102], ["O", 0.6821, 0.3381, 0.595], ["O", 0.5334, 0.0313, 0.9671], ["Sr", 0.1468, 0.5028, 0.937], ["Sr", 0.8676, 0.057, 0.9374], ["Sr", 0.3048, 0.2855, 0.9359], ["Sr", 0.3491, 0.7888, 0.6982], ["O", 0.0022, 0.2232, 0.8208], ["O", 0.7773, 0.1405, 0.6521], ["O", 0.5727, 0.8534, 0.7998], ["Dy", 0.8531, 0.3541, 0.6253], ["Sr", 0.3759, 0.1192, 0.8711], ["O", 0.1514, 0.8876, 0.7794], ["Sr", 0.5398, 0.3628, 0.6274], ["O", 0.1012, 0.5567, 0.792], ["Sr", 0.0739, 0.5919, 0.7443], ["O", 0.9892, 0.5201, 0.595], ["O", 0.3269, 0.6652, 0.596], ["Sr", 0.7914, 0.5411, 0.6956], ["Dy", 0.3189, 0.0039, 0.6228], ["O", 0.7812, 0.4926, 0.7945], ["O", 0.9726, 0.5124, 0.9662], ["Dy", 0.6448, 0.6729, 0.9433], ["O", 0.8369, 0.6565, 0.7412], ["Dy", 0.5329, 0.3566, 0.8142], ["O", 0.2081, 0.1603, 0.8945], ["O", 0.8234, 0.1635, 0.5966], ["Dy", 0.9118, 0.368, 0.81], ["O", 0.8873, 0.117, 0.8857], ["Dy", 0.0771, 0.7347, 0.8148], ["O", 0.0059, 0.9944, 0.9643], ["Sr", 0.401, 0.6119, 0.8087], ["Sr", 0.148, 0.3001, 0.8642], ["O", 0.496, 0.505, 0.7734], ["O", 0.2637, 0.8241, 0.8406], ["Dy", 0.7228, 0.6542, 0.783], ["O", 0.0655, 0.4439, 0.646], ["Sr", 0.6885, 0.3334, 0.7542], ["Sr", 0.9855, 0.9509, 0.8839], ["O", 0.4243, 0.8432, 0.6501], ["O", 0.6137, 0.5917, 0.8261], ["Dy", 0.3577, 0.0582, 0.7442], ["Sr", 0.6252, 0.1653, 0.6881], ["O", 0.6129, 0.2459, 0.8415], ["O", 0.1469, 0.826, 0.9033], ["Sr", 0.161, 0.1273, 0.797], ["O", 0.4993, 0.4803, 0.9655], ["O", 0.9495, 0.831, 0.8375], ["O", 0.3438, 0.6677, 0.9643], ["Sr", 0.6907, 0.3028, 0.9498], ["O", 0.155, 0.3264, 0.9651], ["O", 0.857, 0.3837, 0.7143], ["Sr", 0.0163, 0.1548, 0.6279], ["O", 0.5039, 0.5083, 0.5963], ["O", 0.2055, 0.2736, 0.6648], ["O", 0.9397, 0.5171, 0.9071], ["O", 0.8315, 0.1998, 0.9667], ["O", 0.2281, 0.5279, 0.8884], ["O", 0.749, 0.1895, 0.784], ["Sr", 0.1726, 0.6792, 0.6292], ["O", 0.4853, 0.2588, 0.7188], ["Sr", 0.3526, 0.9744, 0.9361], ["O", 0.155, 0.8304, 0.5942], ["Sr", 0.4925, 0.0197, 0.8126], ["O", 0.9614, 0.5319, 0.8455], ["Sr", 0.3137, 0.4863, 0.6272], ["O", 0.3224, 0.2573, 0.8337], ["O", 0.339, 0.1733, 0.5964], ["O", 0.1563, 0.821, 0.9653], ["Dy", 0.1345, 0.654, 0.8764], ["Sr", 0.2406, 0.0917, 0.6835], ["O", 0.1588, 0.3271, 0.5954], ["Sr", 0.6905, 0.981, 0.759], ["O", 0.9926, 0.9826, 0.5953], ["Sr", 0.8131, 0.9659, 0.8226], ["O", 0.8045, 0.6478, 0.9664], ["O", 0.8643, 0.9015, 0.7759], ["O", 0.1778, 0.1227, 0.7406], ["O", 0.4451, 0.178, 0.7825], ["O", 0.3608, 0.1641, 0.9666], ["Dy", 0.6198, 0.9622, 0.6239], ["O", 0.492, 0.0035, 0.5954], ["Sr", 0.7809, 0.6048, 0.861], ["Sr", 0.0516, 0.3506, 0.689], ["O", 0.7847, 0.499, 0.6477], ["O", 0.5589, 0.2031, 0.9083], ["O", 0.1193, 0.8919, 0.6486]]}, "definitions": "The barrier for holes is the channel's valence edge less the insulator's, and that for electrons is the insulator's conduction edge less the channel's. By our own rule, the glass's valence edge passes over one filled level for every 20 anions, which in oxides usually puts it 0.2 to 0.7 eV under the highest, and with nitrogen can put it further. Its conduction edge passes over up to as many empty levels that are spread over fewer than ten atoms.", "run_times": ["r²SCAN and HSE06 on the channel's crystal in our DFT code (8 atoms): 8 s on 16 vCPUs (Intel Xeon).", "melt, quench and vibrations of the glass with PET-MAD, 6 runs (99 atoms): 1,023 to 1,718 s each on 4 vCPUs (AMD EPYC, Intel Xeon).", "r²SCAN relaxation of the glass in our DFT code, 6 runs (99 atoms): 193 to 732 s each on 16 vCPUs (Intel Xeon).", "levels of the glass in our DFT code, once with HSE06 and twice with dielectric-dependent PBE0, 6 runs (99 atoms): 386 to 774 s each on 16 vCPUs (Intel Xeon).", "melt and quench of the insulator on the channel with PET-MAD, 10 runs (266 atoms): 565 to 1,696 s each on 16 vCPUs (AMD EPYC, Intel Xeon).", "r²SCAN relaxation of the stack in our DFT code, 10 runs (362 atoms): 234 to 939 s each on 16 vCPUs (AMD EPYC, Intel Xeon)."]}